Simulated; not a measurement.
{"step": "TiNF3* + H* → TiNF2* + HF*", "face": "TiN(100)", "about": "Part of a network of reactions for the thermal atomic layer deposition of TiN on itself. The slab was cut from the crystal at rev-vdW-DF2's lattice (a = 4.230 Å), and is 6.4 Å thick, with its lowest 50% of atoms held and N and Ti outermost. In rev-vdW-DF2 it had the lowest surface energy of 6 endings with the film's own formula, of 6 low-index faces that aren't polar, each in its smallest cell. In rev-vdW-DF2's tests of this slab with Cl, CO and an adatom, a finer k-mesh than the energies' moved an energy of adsorption by up to 0.03 eV (1.4%), a wider cell (where the site was the same) by 0.010 eV (0.5%), and more held layers by 0.12 eV (6.2%), where the percentages are of those energies' mean size. Its low work function can bring the program's warning of density in the vacuum, but 7.5 Å more vacuum moved the energies of NH₃, NH₂ and Br by under 0.001 eV (0.1% of their binding). Vibrations are taken on a rigid slab, so by the reduced mass the stretch of a bond to one of its N, other than H's, can be a quarter or more too low.", "method": "Plane-wave PAW DFT in our DFT code. rev-vdW-DF2 made the structures and vibrations, from starts that learned potentials proposed, and r²SCAN+rVV10, optB88-vdW and RPBE are single points on those structures. optB88-vdW is close kin to rev-vdW-DF2, so their agreement shows little, and RPBE has no dispersion, so it binds large fragments too weakly. A star marks what is adsorbed. Each fragment is alone in its cell on a clean face, where a film that grows is crowded and rough. Energies are electronic, with no zero-point energy unless they say so. The slab is Ti48N48, with its lowest 48 atoms held, in a cell of 1.07 nm² by 22.5 Å, with a dipole correction. Its k-mesh is 2×2 shifted for structures and 3×3 for energies, which are extrapolated from a Gaussian smearing of 0.2 eV. Each energy had a search for lower electronic states. rev-vdW-DF2's also tested for a magnet, and the other methods have spin only where it found one. Wavenumbers are with the slab held still, so by the reduced mass the stretch of a bond to one of its atoms is too low, by up to about half where that atom is much the lighter. Reactants and products are each at their lowest found, and apart, from runs that aren't among those timed here. Atoms count as bonded within 1.22 times the sum of their covalent radii plus 0.1 Å, and hollows of different stacking aren't told apart.", "search": "The learned potential PET-MAD began 18 scans and 40 guesses with the bonds half made, and refined the lowest, which it also tried at 24 other places. Another learned potential climbed from 32 copies of the lowest tops. DFT tried 2 of the lowest paths, and a lower one may exist. Moves between sites and conformers are taken to be faster than the step. One calculator jumped between all these structures, which is the likely cause of any warning on its trajectory's energy.", "known_errors": ["Against 15 barriers of small molecules on Ru, Rh, Ir and NiAl, derived from measurements (three are those of functionals that match molecular beams, one of them RPBE), the mean absolute error was 0.41 eV (46% of the mean size) in rev-vdW-DF2, 0.50 (55%) in r²SCAN+rVV10, 0.35 (39%) in optB88-vdW and 0.16 (18%) in RPBE. On average rev-vdW-DF2 put the 7 from the gas 0.56 eV (77%) too low, the 5 splittings on the surface 0.29 eV (31%) too low and the 3 recombinations 0.28 eV (22%) too high. In rev-vdW-DF2, 29 differences between them of over 0.2 eV (0.87 on average) were 58% off, and 86% had the right sign. So rev-vdW-DF2 missed our pass mark (0.2 eV and 25%, with differences under 50% off and 85% right in sign). RPBE met it. Trends between faces are barely tested. No measured case had a halogen, a precursor or a large ligand, or was on Mo or a silicide.", "In all 26 whole reactions that were checked against tabulated enthalpies (of metal halides, carbonyls and RuO₄), all four methods put the way from the gaseous precursor to the film too far uphill, by a mean 1.6 to 1.9 eV a molecule (47% to 57% of the mean size). Their spread doesn't show this error, and how it's shared among the steps is unknown.", "A random 162 steps were searched again on PET-MAD alone, about three times as hard and from another seed. In rev-vdW-DF2 its top was over 0.1 eV lower (about 14% of a typical barrier) in 24, and that much higher in 11. Only 10 of the lower ones were converged saddles that lead to the products, and those were at most 0.5 eV lower.", "As a test of the program alone, VASP made r²SCAN+rVV10 single points on the same structures for 1099 steps of smaller fragments without spin. Its barriers differed from our DFT code's by a mean 0.004 eV (0.6% of their mean size), and by at most 0.03."], "outcome": "The top is a saddle that was converged on DFT's forces, with a negative curvature along its mode. DFT relaxations from its two sides gave the structures before and after it. Those could stop at 0.05 eV/Å, so either may be a shelf and no true minimum.", "top_above_the_reactants_eV": {"rev-vdW-DF2": 1.53, "r²SCAN+rVV10": 1.92, "optB88-vdW": 1.7, "RPBE": 1.4, "range": "0.52 eV, 32% of their mean size (0.39 eV without RPBE)"}, "rates": {"about": "By transition-state theory, at kT/h over the highest in free energy of the top and the two sides, with no tunnelling, diffusion or count of equivalent paths. Where two fragments meet, a constant is per site, and is to be multiplied by both coverages. The adsorbate's atoms vibrate harmonically on a rigid slab, with imaginary modes and those under 50 cm⁻¹ raised to that, which understates the entropy of what is loosely bound.", "°C": [200, 300, 400], "forward": {"rev-vdW-DF2_zero_point_change_to_the_top_eV": 0.08, "rev-vdW-DF2_prefactor_over_the_top_at_300_°C_per_s": "2.1e+13", "log10_rate_constant_per_s": {"rev-vdW-DF2": [-3.9, -0.9, 1.3], "r²SCAN+rVV10": [-8.0, -4.3, -1.7], "optB88-vdW": [-5.7, -2.3, 0.0], "RPBE": [-2.5, 0.3, 2.3], "range": [5.5, 4.6, 4.0], "range_without_RPBE": [4.1, 3.4, 3.0]}}}, "in_rev-vdW-DF2": {"apart": {"TiNF3*": "Ti to 1 N and 4 Ti; F to 1 Ti (×3); N to 1 Ti", "H*": "H to 1 Ti", "TiNF2*": "Ti to 1 N and 4 Ti; F to 1 Ti (×2); N to 1 Ti"}, "along_the_path": {"before": {"eV_against_the_top_on_the_structures_mesh": -1.29, "parting_Ti1–F2_Å": 2.13, "forming_F2–H6_Å": 2.16, "bonded": "Ti to 1 N and 4 Ti; F to 1 Ti (×3); N to 1 Ti; H to 1 N"}, "top": {"eV_against_the_top_on_the_structures_mesh": 0.0, "parting_Ti1–F2_Å": 3.58, "forming_F2–H6_Å": 0.99, "bonded": "Ti to 1 N and 4 Ti; F to 1 Ti (×2); N to 1 Ti"}, "after": {"eV_against_the_top_on_the_structures_mesh": -0.07, "parting_Ti1–F2_Å": 4.31, "forming_F2–H6_Å": 1.01, "bonded": "Ti to 1 N and 4 Ti; F to 1 Ti (×3); N to 1 Ti"}}, "at_the_top": {"bonds_to_the_slab_Å": {"Ti1–N(s)": [1.97], "Ti1–Ti(s)": [2.74, 3.02, 3.03, 3.29], "F3–Ti(s)": [2.18], "F4–Ti(s)": [2.15], "N5–Ti(s)": [1.89]}, "own_bonds_Å": {"Ti1–F3": 1.95, "Ti1–F4": 1.96, "Ti1–N5": 1.72, "F2–H6": 0.99}, "bader_charge_e": -0.88, "bader_charges_e": {"Ti1": 1.85, "F2": -0.76, "F3": -0.75, "F4": -0.75, "N5": -1.14, "H6": 0.66}, "work_function_eV": {"clean": 3.17, "with_it": 4.09}, "d_band_centre_of_the_bonded_atoms_when_clean_eV": 0.79, "largest_move_of_a_slab_atom_Å": 0.29, "wavenumbers_cm-1": "68i 92 129 151 158 180 206 243 264 305 309 442 518 579 741 849 877 2852", "structure_Å": "Ti1 0.00 0.00 2.01; F2 2.14 -2.85 2.39; F3 -1.77 -0.82 2.11; F4 1.96 0.00 2.08; N5 -0.36 1.68 1.99; H6 2.37 -2.29 1.61; Ti(s) -0.41 1.94 0.12; Ti(s) 2.19 0.20 -0.05; Ti(s) -2.12 -0.69 -0.04; Ti(s) 0.44 -2.42 -0.17; N(s) 0.04 -0.26 0.07"}}, "notes": ["HF* has no energy, as it relaxed to F* + H*."], "doubts": ["Some of these results are doubtful; see the notes after them."], "notes_on_the_results": {"doubts": ["No minimum was found for HF on this face, so the barrier leaves out the products. With HF as a gas they lie 1.99 eV above the reactants in rev-vdW-DF2, and 0.47 eV above this top, so freeing it takes at least that much more."]}, "run_times": ["a search for a fragment's poses with the learned potential PET-MAD (101 atoms): 580 s on 16 vCPUs (AMD EPYC).", "a search for a step's saddles with the learned potential PET-MAD (102 atoms): 1,283 s on 16 vCPUs (Intel Xeon).", "rev-vdW-DF2 search for a saddle and its ends in our DFT code, with the learned potential PET-MAD choosing the steps (102 atoms): 959 s on 16 vCPUs (AMD EPYC).", "rev-vdW-DF2 relaxation of a slab in our DFT code (96 atoms): 72 s on 16 vCPUs (Intel Xeon).", "rev-vdW-DF2 single point on a slab in our DFT code, with a search for lower electronic states, 3 runs (96 to 102 atoms): 50 to 416 s each on 16 vCPUs (AMD EPYC, Intel Xeon).", "r²SCAN+rVV10 single point on a slab in our DFT code, with a search for lower electronic states, 2 runs (96 to 102 atoms): 131 to 181 s each on 16 vCPUs (AMD EPYC).", "optB88-vdW single point on a slab in our DFT code, with a search for lower electronic states, 2 runs (96 to 102 atoms): 105 to 196 s each on 16 vCPUs (Intel Xeon).", "RPBE single point on a slab in our DFT code, with a search for lower electronic states, 2 runs (96 to 102 atoms): 47 to 72 s each on 16 vCPUs (AMD EPYC, Intel Xeon).", "searches for saddles and their ends with a learned potential, and not DFT (102 atoms): 37 s on one shared H100.", "rev-vdW-DF2 force constants of an adsorbate by finite differences in our DFT code (102 atoms): 900 s on 16 vCPUs (Intel Xeon)."]}